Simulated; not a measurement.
{"material": "amorphous SiO₂/largely crystalline HfO₂ with an oxide layer of 75% Nb and 25% Li", "family": "dipole layers between amorphous silica and largely crystalline hafnia", "design": {"dopant": "Li", "codopant": "Nb", "share": 75}, "added_cations_1e14_per_cm2": {"Li": 1.81, "Nb": 5.44}, "method": "Learned potentials made this structure. NEP89 quenched the two films, and PET-MAD relaxed them, and then, with every mass set to 25 u, melted the middle of the stack at 5000 K, held it at 3200 K for 4.5 ps, cooled it to 1400 K in 9 ps and then to 100 K, and relaxed it. r²SCAN at 500 eV (PAW, Γ point, dipole correction) then relaxed it for up to 12 steps, towards 0.12 eV/Å. Atoms tagged 0 stayed where the potentials put them, and those tagged 2 moved as one body. The undoped stacks' and crystalline oxides' values were calculated beforehand in the DFT code, with the same PAW files. A threshold shift is the vacuum step of a blank, which is the same stack with a layer of HfO₂, less this stack's.", "check_against_measurements": "This method missed its check: for six elements, differences between mean shifts were 0.32 V off, where 0.25 was allowed and predicting no change gives 0.44. That supports a large change's direction, and not its size. The other quantities are unchecked. No measured shift was compared for Li. No measured shift was compared for Nb.", "limits": "There is no silicon channel, gate metal or fixed charge, and the layer was put at the interface by hand. The potentials have no explicit long-range electrostatics. PET-MAD's energies favour large dipoles more than r²SCAN's do, so it probably exaggerates differences between layers. The slab's free faces can set its gap. The melt's height is fixed by an assumed volume for each oxide, which the added thickness mostly repeats.", "note": "This is one small glass. Its step scatters from glass to glass by 0.6 to 1.2 V, depending on the layer, so only the mean of many is a prediction. A state's shares are as the DFT code divides it among the atoms, and another division would give other shares.", "zero_of_the_shifts": "The blank only adds HfO₂ to HfO₂, which should shift nothing, yet its vacuum step lies 0.26 ± 0.05 V from that of the stack with no layer, for an unknown cause. So the zero of these shifts is unsure by about that much, and those from the blank were mostly more negative than the measured ones.", "threshold_shift_of_all_cells_V": {"mean": -0.38, "standard_error": 0.066, "cells": 128, "mean_from_the_stack_with_no_layer": -0.116}, "r2SCAN": {"vacuum_step_hafnia_less_silica_eV": -0.298, "slab_gap_eV": 2.941, "highest_filled_state_shares": {"Si": 0.0, "O": 0.95, "Hf": 0.04, "Nb": 0.0, "Li": 0.0}, "lowest_empty_state_shares": {"Si": 0.0, "O": 0.31, "Hf": 0.04, "Nb": 0.65, "Li": 0.0}, "threshold_shift_V": -1.23, "largest_force_left_eV_per_angstrom": 0.114, "dopants": {"Li": {"effective_coordination_number": 3.87, "oxygen_bond_angstrom": 2.004, "share_of_its_oxygens_on_Si": 0.25, "share_of_its_oxygens_on_Hf": 0.75}, "Nb": {"effective_coordination_number": 5.02, "oxygen_bond_angstrom": 1.933, "share_of_its_oxygens_on_Si": 0.19, "share_of_its_oxygens_on_Hf": 0.74}}, "Si_O_Si_bridges": 45, "oxygens_on_one_Si": 6, "O_O_bonds": 0}, "structure_from_the_learned_potentials": {"cell_angstrom": [10.5, 10.5, 29.0], "elements": "Si O O O O O O O O O Si O Si O O Si Si Si O O O O Si O O O O O Si O O Si O O O Si Si O O O O O O O O Si O Si O O Si Si Si O Si Si Si Si O O Si O O Si O O O Si O O Si O O O Hf Hf Hf O O Hf Hf O O O O Hf O O O Hf O O Hf O O O Hf O O Hf Hf Hf O Hf O O O O Hf O Hf O O O Hf Hf O O O O Hf O Hf O Hf O O O O Hf O O O O O O O Hf O O O O Hf Hf O O Nb Nb O Nb O Li O O O O Nb O O O Nb O O Nb O O Li O", "tags": "101111111000101100001001001001001111110001001000101111111000110011000111211211111111222211121212121221211221222221112122212122121222112111211222111111111111111111111111", "positions_angstrom": [[6.665, 4.401, 11.674], [1.604, 3.578, 8.534], [8.913, 1.767, 9.377], [10.129, 3.679, 10.476], [7.645, 5.641, 11.94], [8.12, 9.815, 9.867], [7.196, 0.288, 12.25], [5.697, 4.752, 10.389], [5.558, 9.609, 10.528], [5.848, 6.997, 8.896], [1.526, 3.075, 7.0], [8.261, 9.441, 5.269], [9.079, 2.497, 10.786], [1.726, 1.472, 6.935], [9.798, 7.041, 11.902], [0.37, 7.853, 12.783], [8.939, 3.014, 5.915], [4.393, 4.19, 6.942], [9.164, 0.213, 7.392], [5.529, 4.785, 5.884], [3.974, 1.18, 10.189], [5.599, 0.946, 6.098], [9.341, 0.075, 5.775], [0.012, 9.441, 12.627], [7.541, 5.536, 7.454], [2.897, 3.779, 6.337], [3.842, 1.949, 12.704], [0.413, 10.182, 5.513], [8.28, 0.438, 8.713], [1.833, 7.451, 12.161], [4.138, 5.215, 8.175], [7.196, 8.347, 5.902], [1.526, 5.297, 10.627], [7.425, 8.206, 11.739], [0.437, 10.062, 10.07], [0.385, 0.13, 11.598], [1.53, 9.124, 9.317], [5.741, 4.264, 13.01], [1.435, 9.415, 7.753], [3.192, 10.084, 5.865], [8.231, 4.339, 5.212], [4.446, 3.362, 15.184], [5.116, 2.912, 7.638], [6.744, 0.899, 8.428], [8.375, 6.793, 9.668], [7.1, 5.345, 5.894], [7.702, 2.66, 6.939], [7.386, 6.855, 8.397], [2.989, 9.34, 9.985], [7.171, 6.848, 5.214], [1.188, 3.854, 10.076], [4.846, 5.852, 9.5], [2.985, 1.63, 11.374], [7.674, 3.106, 11.401], [4.328, 10.18, 9.679], [8.324, 6.933, 11.291], [7.063, 9.64, 11.104], [1.708, 10.411, 6.496], [7.702, 8.119, 7.431], [9.097, 1.572, 5.124], [5.467, 4.514, 14.614], [1.954, 3.707, 14.456], [4.488, 10.1, 8.094], [6.295, 1.896, 7.236], [1.303, 7.557, 9.572], [9.304, 3.028, 16.826], [5.653, 8.899, 5.919], [4.717, 10.113, 6.485], [10.487, 3.394, 6.426], [2.129, 2.888, 10.937], [2.146, 6.751, 10.71], [3.74, 6.593, 10.424], [4.796, 5.941, 23.876], [1.496, 6.173, 20.05], [2.472, 7.888, 19.74], [6.235, 9.444, 22.349], [0.191, 2.924, 15.329], [1.218, 8.12, 18.106], [9.666, 4.522, 14.786], [7.681, 0.835, 19.709], [8.443, 4.374, 19.862], [3.845, 2.333, 20.067], [6.417, 5.79, 20.218], [6.459, 9.514, 20.218], [2.354, 5.943, 23.825], [0.984, 2.444, 22.344], [10.047, 9.443, 23.876], [5.12, 0.694, 22.058], [9.027, 9.18, 19.794], [3.926, 7.433, 16.197], [8.974, 2.357, 19.913], [10.369, 7.694, 22.061], [4.864, 3.859, 19.575], [5.121, 7.692, 22.063], [8.083, 9.584, 14.735], [10.37, 4.194, 22.06], [7.542, 8.397, 16.28], [2.354, 2.444, 23.817], [2.368, 8.55, 15.749], [8.9, 4.192, 23.453], [6.238, 2.443, 22.354], [5.222, 9.328, 18.58], [10.047, 5.943, 23.876], [7.727, 7.469, 19.879], [6.496, 2.501, 20.182], [5.12, 4.192, 22.062], [2.396, 0.691, 21.862], [6.531, 1.364, 15.262], [0.986, 5.944, 22.35], [2.354, 9.447, 23.823], [3.648, 4.191, 23.45], [7.605, 2.446, 23.832], [7.648, 4.189, 21.869], [3.774, 9.48, 20.042], [1.447, 5.086, 18.292], [0.005, 2.261, 18.497], [7.648, 0.699, 21.869], [1.256, 0.485, 18.105], [7.647, 7.693, 21.868], [4.795, 9.442, 23.873], [3.648, 0.692, 23.448], [9.265, 1.722, 14.351], [6.234, 5.942, 22.352], [5.479, 8.758, 16.249], [3.649, 7.692, 23.451], [7.605, 9.447, 23.823], [9.664, 8.673, 16.897], [2.398, 4.195, 21.864], [10.36, 4.204, 19.106], [8.9, 7.693, 23.452], [10.048, 2.442, 23.873], [10.369, 0.693, 22.058], [9.144, 6.219, 20.05], [1.444, 1.26, 14.904], [4.796, 2.441, 23.876], [3.403, 4.799, 18.709], [1.157, 2.088, 20.162], [2.693, 0.797, 19.751], [7.605, 5.944, 23.825], [6.556, 0.435, 17.93], [7.763, 4.758, 18.034], [2.398, 7.693, 21.867], [0.985, 9.443, 22.348], [8.901, 0.693, 23.452], [6.939, 8.049, 18.151], [1.904, 0.56, 11.941], [10.386, 9.565, 18.575], [7.788, 0.733, 14.052], [10.345, 5.951, 16.973], [5.303, 1.489, 16.817], [7.925, 6.637, 15.735], [2.986, 4.569, 15.81], [6.874, 4.23, 15.358], [2.259, 6.154, 16.57], [4.06, 0.451, 18.003], [3.965, 7.688, 18.223], [8.445, 4.808, 16.229], [0.269, 7.474, 14.36], [9.232, 0.592, 18.218], [9.83, 1.365, 11.722], [3.012, 2.15, 14.394], [4.734, 5.907, 15.067], [1.35, 3.285, 17.139], [0.696, 7.449, 16.214], [1.169, 9.459, 20.193], [5.332, 3.036, 17.744], [2.316, 0.023, 16.315], [3.892, 0.939, 15.596]]}, "structure_after_r2SCAN": {"cell_angstrom": [10.5, 10.5, 29.0], "elements": "Si O O O O O O O O O Si O Si O O Si Si Si O O O O Si O O O O O Si O O Si O O O Si Si O O O O O O O O Si O Si O O Si Si Si O Si Si Si Si O O Si O O Si O O O Si O O Si O O O Hf Hf Hf O O Hf Hf O O O O Hf O O O Hf O O Hf O O O Hf O O Hf Hf Hf O Hf O O O O Hf O Hf O O O Hf Hf O O O O Hf O Hf O Hf O O O O Hf O O O O O O O Hf O O O O Hf Hf O O Nb Nb O Nb O Li O O O O Nb O O O Nb O O Nb O O Li O", "tags": "101111111000101100001001001001001111110001001000101111111000110011000111211211111111222211121212121221211221222221112122212122121222112111211222111111111111111111111111", "positions_angstrom": [[6.751, 4.342, 11.618], [1.604, 3.578, 8.534], [8.972, 1.748, 9.335], [10.217, 3.599, 10.51], [7.743, 5.571, 11.894], [8.12, 9.797, 9.844], [7.325, 0.187, 12.273], [5.758, 4.73, 10.358], [5.566, 9.646, 10.557], [5.848, 6.997, 8.896], [1.526, 3.075, 7.0], [8.261, 9.441, 5.269], [9.137, 2.443, 10.76], [1.726, 1.472, 6.935], [9.824, 7.081, 11.9], [0.444, 7.827, 12.789], [8.939, 3.014, 5.915], [4.393, 4.19, 6.942], [9.164, 0.213, 7.392], [5.529, 4.785, 5.884], [3.944, 1.182, 10.073], [5.599, 0.946, 6.098], [9.341, 0.075, 5.775], [0.102, 9.43, 12.68], [7.541, 5.536, 7.454], [2.897, 3.779, 6.337], [4.048, 1.771, 12.601], [0.413, 10.182, 5.513], [8.28, 0.438, 8.713], [1.877, 7.484, 12.081], [4.138, 5.215, 8.175], [7.196, 8.347, 5.902], [1.508, 5.306, 10.63], [7.394, 8.129, 11.674], [0.453, 9.954, 10.096], [0.433, 0.084, 11.596], [1.563, 9.078, 9.303], [5.889, 4.129, 12.968], [1.435, 9.415, 7.753], [3.192, 10.084, 5.865], [8.231, 4.339, 5.212], [4.85, 3.079, 15.18], [5.116, 2.912, 7.638], [6.744, 0.899, 8.428], [8.409, 6.773, 9.64], [7.1, 5.345, 5.894], [7.702, 2.66, 6.939], [7.386, 6.855, 8.397], [3.016, 9.299, 9.984], [7.171, 6.848, 5.214], [1.256, 3.841, 10.096], [4.878, 5.824, 9.498], [3.06, 1.633, 11.335], [7.727, 3.048, 11.312], [4.338, 10.166, 9.676], [8.366, 6.901, 11.267], [7.085, 9.603, 11.099], [1.708, 10.411, 6.496], [7.702, 8.119, 7.431], [9.097, 1.572, 5.124], [5.814, 4.271, 14.6], [2.352, 3.451, 14.438], [4.488, 10.1, 8.094], [6.295, 1.896, 7.236], [1.382, 7.495, 9.476], [9.724, 2.745, 16.774], [5.653, 8.899, 5.919], [4.717, 10.113, 6.485], [10.487, 3.394, 6.426], [2.29, 2.971, 10.962], [2.184, 6.732, 10.669], [3.779, 6.538, 10.44], [5.254, 5.659, 23.818], [1.929, 5.89, 19.991], [2.886, 7.606, 19.69], [6.693, 9.162, 22.292], [0.581, 2.646, 15.288], [1.593, 7.811, 18.051], [10.047, 4.22, 14.709], [8.106, 0.565, 19.653], [8.853, 4.081, 19.794], [4.296, 2.044, 20.024], [6.846, 5.502, 20.154], [6.896, 9.25, 20.158], [2.812, 5.661, 23.767], [1.442, 2.161, 22.286], [10.505, 9.161, 23.818], [5.578, 0.412, 22.0], [9.463, 8.881, 19.748], [4.304, 7.186, 16.176], [9.409, 2.077, 19.87], [10.827, 7.411, 22.004], [5.286, 3.59, 19.531], [5.579, 7.41, 22.005], [8.382, 9.293, 14.637], [10.828, 3.912, 22.002], [7.933, 8.131, 16.236], [2.812, 2.161, 23.76], [2.725, 8.27, 15.688], [9.359, 3.909, 23.395], [6.696, 2.161, 22.297], [5.634, 9.058, 18.538], [10.505, 5.66, 23.818], [8.152, 7.185, 19.823], [6.941, 2.244, 20.113], [5.578, 3.91, 22.004], [2.854, 0.408, 21.805], [6.984, 1.14, 15.248], [1.444, 5.662, 22.292], [2.812, 9.164, 23.765], [4.106, 3.908, 23.392], [8.063, 2.164, 23.774], [8.106, 3.906, 21.811], [4.201, 9.194, 19.998], [1.861, 4.804, 18.232], [0.43, 1.983, 18.451], [8.106, 0.416, 21.811], [1.669, 0.194, 18.044], [8.105, 7.41, 21.81], [5.253, 9.16, 23.816], [4.106, 0.409, 23.39], [9.706, 1.382, 14.337], [6.693, 5.66, 22.294], [5.858, 8.5, 16.214], [4.107, 7.409, 23.394], [8.063, 9.164, 23.765], [10.043, 8.417, 16.844], [2.856, 3.912, 21.806], [10.772, 3.925, 19.042], [9.358, 7.41, 23.394], [10.507, 2.159, 23.815], [10.827, 0.41, 22.0], [9.557, 5.932, 19.96], [1.864, 0.988, 14.89], [5.254, 2.158, 23.819], [3.814, 4.5, 18.647], [1.605, 1.813, 20.097], [3.132, 0.521, 19.7], [8.063, 5.662, 23.767], [6.968, 0.162, 17.874], [8.162, 4.451, 17.948], [2.856, 7.41, 21.81], [1.443, 9.161, 22.29], [9.359, 0.41, 23.395], [7.347, 7.782, 18.102], [1.926, 0.609, 11.871], [10.802, 9.289, 18.526], [8.175, 0.479, 14.012], [10.709, 5.663, 16.87], [5.712, 1.218, 16.771], [8.292, 6.372, 15.696], [3.393, 4.352, 15.749], [7.271, 3.993, 15.224], [2.627, 5.898, 16.519], [4.468, 0.173, 17.956], [4.369, 7.409, 18.182], [8.838, 4.548, 16.16], [0.475, 7.353, 14.333], [9.64, 0.316, 18.183], [9.827, 1.276, 11.693], [3.406, 1.9, 14.378], [5.084, 5.642, 15.093], [1.774, 3.004, 17.095], [1.064, 7.188, 16.159], [1.599, 9.179, 20.132], [5.733, 2.756, 17.699], [2.718, -0.249, 16.248], [4.325, 0.649, 15.53]]}, "run_times": ["melt and quench of 2 cells with the learned potential PET-MAD, 64 runs (168 atoms): 2,368 to 6,025 s each on 4 vCPUs (AMD EPYC, Intel Xeon).", "r²SCAN relaxation, 128 runs (168 atoms): 86 to 1,017 s each on 16 vCPUs (AMD EPYC, Intel Xeon).", "HSE06 single point, 4 runs (168 atoms): 381 to 480 s each on 16 vCPUs (AMD EPYC)."]}